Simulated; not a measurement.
{"series": "CH3C(CH)CH2*, on the clean faces of conductors", "what_changes": "the face", "about": "These values are gathered from the members' own records, and the series may have further members that aren't given here. A pair of members is compared in the methods that have both. The methods disagree on it if two put it in opposite orders, each by more than any stated margin, and it's otherwise too close to tell if one is within that margin. Signs are counted likewise. A percentage is null where the mean size is within the margin. Agreement between methods doesn't show that they're right.", "quantities": [{"quantity": "the energy of 4 CH4(g) → CH3C(CH)CH2* + 5 H2(g), in eV", "methods_and_checks": ["Plane-wave PAW DFT. rev-vdW-DF2 made the structures and vibrations, from starts that learned potentials proposed, and r²SCAN+rVV10, optB88-vdW and RPBE are single points on those structures. optB88-vdW is close kin to rev-vdW-DF2, so their agreement shows little, and RPBE has no dispersion, so it binds large fragments too weakly. A star marks what is adsorbed. Each fragment is alone in its cell on a clean face, where a film that grows is crowded and rough. Energies are electronic, with no zero-point energy unless they say so. Against 9 binding energies of H, O and small molecules on Ru, Rh and Ir, derived from measurements, the mean absolute error was 0.33 eV (29% of the mean size) in rev-vdW-DF2, 0.49 (43%) in r²SCAN+rVV10, 0.33 (29%) in optB88-vdW and 0.29 (25%) in RPBE. In rev-vdW-DF2, all of them were too strong. RPBE's error is mostly that of NH₃ and two alkanes, which it binds too weakly or not at all. In rev-vdW-DF2, 7 differences between them of over 0.2 eV (0.61 on average) were 25% off, and 100% had the right sign. So rev-vdW-DF2 missed our pass mark (0.2 eV and 25%, with differences under 50% off and 85% right in sign). Trends between faces are barely tested. No measured case had a halogen, a precursor or a large ligand, or was on Mo or a compound."], "members": [{"member": "Al₃Sc(111)", "rev-vdW-DF2": 3.08, "r²SCAN+rVV10": 3.47, "optB88-vdW": 3.04, "RPBE": 4.39}, {"member": "Al₃Ta(110)", "rev-vdW-DF2": 3.76, "r²SCAN+rVV10": 4.3, "optB88-vdW": 3.67, "RPBE": 4.87}, {"member": "Cu(111)", "rev-vdW-DF2": 4.23, "r²SCAN+rVV10": 4.3, "optB88-vdW": 4.26, "RPBE": 5.69}, {"member": "IrAl(110)", "rev-vdW-DF2": 3.18, "r²SCAN+rVV10": 3.5, "optB88-vdW": 3.22, "RPBE": 4.46}, {"member": "Mo(110)", "rev-vdW-DF2": 1.84, "r²SCAN+rVV10": 2.09, "optB88-vdW": 1.93, "RPBE": 3.36}, {"member": "Mo(321)", "rev-vdW-DF2": 1.94, "r²SCAN+rVV10": 2.15, "optB88-vdW": 2.0, "RPBE": 3.28}, {"member": "Mo₃Si(110)", "rev-vdW-DF2": 3.07, "r²SCAN+rVV10": 3.47, "optB88-vdW": 3.11, "RPBE": 4.5}, {"member": "NiAl(110)", "rev-vdW-DF2": 3.78, "r²SCAN+rVV10": 4.05, "optB88-vdW": 3.78, "RPBE": 5.24}, {"member": "RhAl(110)", "rev-vdW-DF2": 3.59, "r²SCAN+rVV10": 3.89, "optB88-vdW": 3.63, "RPBE": 4.96}, {"member": "Ru(10-15)", "rev-vdW-DF2": 2.23, "r²SCAN+rVV10": 2.43, "optB88-vdW": 2.39, "RPBE": 3.75}, {"member": "RuAl(100)", "rev-vdW-DF2": 3.34, "r²SCAN+rVV10": 3.95, "optB88-vdW": 3.21, "RPBE": 4.39}, {"member": "TiN(100)", "rev-vdW-DF2": 4.4, "r²SCAN+rVV10": 4.58, "optB88-vdW": 4.19, "RPBE": 5.45}, {"member": "W(110)", "rev-vdW-DF2": 1.66, "r²SCAN+rVV10": 1.78, "optB88-vdW": 1.81, "RPBE": 3.16}, {"member": "hexagonal MoSi₂(10-11)", "rev-vdW-DF2": 2.74, "r²SCAN+rVV10": 3.0, "optB88-vdW": 2.69, "RPBE": 4.15}, {"member": "ε-TaN(10-11)", "rev-vdW-DF2": 1.97, "r²SCAN+rVV10": 2.1, "optB88-vdW": 1.94, "RPBE": 3.59}, {"member": "η₂-CuAl(001)", "rev-vdW-DF2": 2.97, "r²SCAN+rVV10": 3.49, "optB88-vdW": 2.81, "RPBE": 4.13}, {"member": "θ-CuAl₂(101)", "rev-vdW-DF2": 3.51, "r²SCAN+rVV10": 3.88, "optB88-vdW": 3.41, "RPBE": 4.7}], "agreement": {"margin": 0.05, "all methods but RPBE": {"on_each_member's_sign": {"agree": 17, "disagree": 0}, "on_each_pair's_order": {"agree": 120, "disagree": 4, "too_close_to_tell": 12}}, "all methods": {"on_each_member's_sign": {"agree": 17, "disagree": 0}, "on_each_pair's_order": {"agree": 116, "disagree": 9, "too_close_to_tell": 11}}, "r²SCAN+rVV10 against rev-vdW-DF2": {"on_each_member's_sign": {"agree": 17, "disagree": 0}, "on_each_pair's_order": {"agree": 123, "disagree": 2, "too_close_to_tell": 11}, "mean_difference": 0.302, "mean_absolute_difference_as_percent_of_the_mean_size": 10.0, "mean_absolute_difference_in_changes_between_members_as_percent_of_their_mean_size": 18.0}, "optB88-vdW against rev-vdW-DF2": {"on_each_member's_sign": {"agree": 17, "disagree": 0}, "on_each_pair's_order": {"agree": 129, "disagree": 1, "too_close_to_tell": 6}, "mean_difference": -0.0118, "mean_absolute_difference_as_percent_of_the_mean_size": 2.8, "mean_absolute_difference_in_changes_between_members_as_percent_of_their_mean_size": 12.3}, "RPBE against rev-vdW-DF2": {"on_each_member's_sign": {"agree": 17, "disagree": 0}, "on_each_pair's_order": {"agree": 125, "disagree": 5, "too_close_to_tell": 6}, "mean_difference": 1.34, "mean_absolute_difference_as_percent_of_the_mean_size": 44.4, "mean_absolute_difference_in_changes_between_members_as_percent_of_their_mean_size": 20.7}}}]}